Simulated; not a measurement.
{"formula": "MgCo6As3P", "space_group": "P-6m2", "property": "magnetic moments under pressure", "method": {"name": "r²SCAN, from cells of slightly less and more volume with the shape and atoms relaxed, at 0 K", "program": "dft", "known_error": "In our tests of r²SCAN on three strongly magnetic metals, the net moment's fall with pressure was within 12% of the measured one in two of them, but three times too small in YFe₂, and in 29 crystals whose d ln m/d ln V was 1 or more, another meta-GGA found no magnetic order in half, and typically differed by a factor of two in the rest."}, "notes": ["The remaining notes are on the crystal's structure and ground state.", "r²SCAN puts the magnetic metals Cr, Fe and Co too low in energy beside many of their compounds, so one that has been made can seem unstable, most of all where that element is among its competing phases.", "r²SCAN can give a metal moments that are too large, or that the real one lacks, and can choose the wrong order."], "caution": "The crystal's structure or ground state is in some doubt; see the notes after the results.", "values": {"log_moment_slope_with_log_volume": 4.0, "hydrostatic_bulk_modulus_GPa": 168}, "structure": {"cell": {"a": 6.732, "c": 3.456}, "sites": [["Mg", "1a", 0, 0, 0], ["Co", "3j", 0.5303, 0.4697, 0], ["Co", "3k", 0.2066, 0.7934, 0.5], ["As", "3k", 0.8169, 0.1831, 0.5], ["P", "1c", "1/3", "2/3", 0]], "relaxed_in": "r²SCAN", "starting_structure": "a calculated one from the Open Quantum Materials Database"}, "ground_state": {"method": "r²SCAN", "program": "dft", "energy_above_hull_meV_per_atom": 42, "magnetic_order": "antiferromagnetic"}, "notes_on_the_results": {"notes": ["With 2% less and more volume (steps of 0.02 in ln V), and the shape and atoms relaxed, in the same magnetic order, the pressure changes by +3.56 and −3.17 GPa, which is a bulk modulus of 168 GPa. Each 1% of volume changes a by 0.31% and c by 0.37%.", "The integral of the spin density's size, which is 0.40 μB per atom, changes by −7.72% when squeezed and by +8.29% when stretched, so d ln m/d ln V is 4.00.", "The remaining notes are on the crystal's structure and ground state.", "In its magnetic order, a distortion shifts atoms by up to 0.01 Å, which is averaged out in the structure that is given."]}, "run_times": {"this_property": ["r²SCAN relaxation in a fixed cell, 6 runs (22 atoms, 300 k-points, spin-polarised): from 74 s (4 steps) to 2.1 min (5 steps) on 16 vCPUs, summing to 9.4 min."]}}